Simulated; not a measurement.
{"formula": "LaCu2Al4Si", "space_group": "P4/nmm", "property": "optical response and colour of a metal", "method": {"name": "r²SCAN", "program": "dft", "known_error": "In our tests on 21 metals, its reflectance near 633 nm missed the measured one by 4 percentage points in the median, but by 19 to 28 in copper, TiN and AuAl₂, and in an earlier test by 38 in VN."}, "notes": ["The spectrum is that of independent particles, without local fields or spin–orbit coupling. The free electrons' damping isn't calculated, but taken as 0.1 eV. The transitions between bands are smeared by 0.1 eV, and their lifetimes, which would smooth peaks and dips, are left out.", "A reflectance is a flat surface's at normal incidence, and the colour is that of its mirror reflection in daylight. They and ε are means over polarisations. The film is free-standing and has that mean ε, and the sunlight is AM1.5G. The sphere is far smaller than the wavelength, and a value for a range is a mean over photon energy. The dip is the lowest clear local minimum from 390 to 750 nm, and its place is only rough.", "r²SCAN puts the filled d bands of Cu too high, so any transitions from them begin too low, in a true metal by some tenths of an eV. r²SCAN misplaces the f levels of La, so the transitions from or to them are unreliable.", "The lowest plasmon is taken as the first energy at which ε₁ rises through zero with an ε₂ under 2, or under 5 if that zero is sharp. The strongest peak of energy loss can lie far higher. Over 8 eV ε₁ often grazes zero, so the plasmon can be many eV wide, and another zero could have counted. Its energy hasn't been tested against measurement."], "values": {"unscreened_plasma_energy_of_free_electrons_eV": 4.29, "least_unscreened_plasma_energy_over_polarisations_eV": 2.68, "polarisation_of_plasmon_and_onset": "across c", "lowest_plasmon_eV": 14.64, "interband_onset_eV": null, "reflectance_percent": {"450 nm": 53, "550 nm": 52, "633 nm": 51, "650 nm": 51}, "permittivity_at_633_nm": {"ε1": 3.9, "ε2": 20}, "dip_in_reflectance": {"wavelength_nm": 600, "reflectance_percent": 50}, "interband_ε2": {"0.5 eV": 48, "0.75 eV": 36, "1 eV": 33, "1.25 eV": 24, "1.5 eV": 23, "2 eV": 19, "3 eV": 24, "5 eV": 7.5}, "colour_CIELAB": {"L*": 77, "a*": -1, "b*": -1, "C*": 2}, "sunlight_absorbed_by_an_opaque_piece_percent": 42, "daylight_through_a_10_nm_film_percent": 21, "width_of_hyperbolic_range_eV": 0.0, "absorption_of_a_small_sphere_in_water_um2_per_um3": {"400 to 700 nm": 11, "700 to 1350 nm": 5.3}, "mean_interband_ε2_from_800_to_2500_nm": 32}, "structure": {"origin_choice": 2, "cell": {"a": 5.933, "c": 7.94}, "sites": [["La", "2a", 0.75, 0.25, 0], ["Cu", "2b", 0.75, 0.25, 0.5], ["Cu", "2c", 0.25, 0.25, 0.1502], ["Al", "8j", 0.0065, 0.0065, 0.3274], ["Si", "2c", 0.25, 0.25, 0.8578]], "relaxed_in": "r²SCAN", "starting_structure": "a guess, made by putting other elements into another crystal's structure, and relaxing or resizing it with learned potentials"}, "ground_state": {"method": "r²SCAN", "program": "dft", "energy_above_hull_meV_per_atom": 0, "magnetic_order": "none"}, "notes_on_the_results": {"notes": ["The free electrons' plasma energy is 4.29 eV (4.9 across c and 2.7 along c). The plasmon is given for light polarised across c, where the crystal conducts best. That polarisation's ε₁ first rises through zero at 1.76 eV, but with an ε₂ of 20 that is too damped to count as a plasmon. The lowest zero that is sharp, or has little loss, is the plasmon at 14.64 eV.", "For light polarised across c, the ε₂ of the transitions between bands is already over 1 at 0.3 eV, the lowest energy that is looked at, so no onset is given. A clear window, in which it stays under 1 just above the plasmon, is looked for only where the plasmon lies under 5 eV.", "The absorption of a small sphere of it in water has no strong, clear peak between 0.5 and 5 eV, but rises to 62 μm² per μm³ by 5 eV. The sphere's plasmon needs ε₁ near −3.5 and a small ε₂.", "From 0.52 eV to 1.75 eV, ε₁ is negative for one polarisation and positive for another, and that is the widest of several such stretches. But to count as hyperbolic it has to be larger in size than ε₂ in both, and no such range is 0.05 eV wide. Within that stretch it comes nearest at 1.18 eV, where ε is −11 + 26i across c and 11 + 26i along c."]}, "run_times": {"this_property": ["r²SCAN single point with independent-particle optics (16 atoms, 216 k-points, 173 bands, k·p interpolation between the k-points): 2.2 min on 4 vCPUs (AMD EPYC)."]}}